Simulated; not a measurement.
{"formula": "KBe2(BO3)F2", "space_group": "R32", "property": "Pockels effect", "method": {"name": "r²SCAN perturbation theory for χ⁽²⁾, the Raman tensors, the Born charges and the vibrations at Γ, in a clamped cell at 0 K and at low optical frequency", "program": "The DFT code, with our own scripts for combining those by Veithen, Gonze and Ghosez's formula", "known_error": "In our tests on ten bulk crystals with gaps over 1.5 eV in r²SCAN, a main entry was typically 16% from the measured one and 0.6 to 1.3 times it, but three or four times off against films of AlN and GaN, and other entries were rougher."}, "notes": ["r is in Voigt's notation, with x along a and z along c. Symmetry gives the entries that aren't listed, and all change sign in the inverted crystal.", "Each largest value is over all polarisations of the light and directions of the field. The field's sense, which isn't given, is the one that makes r positive, and its parts' signs follow that.", "A field E changes the refractive index n by −n³rE/2.", "A direction in square brackets is a lattice vector's.", "The remaining notes are on the crystal's structure and ground state.", "The gap in r²SCAN is typically 20 to 30% too narrow, by our tests."], "values": {"largest_r_pm_per_V": 0.53, "largest_n3r_pm_per_V": 1.76, "largest_n3r_over_the_permittivity_along_the_field_pm_per_V": 0.34, "of_the_largest_r": {"light_polarised": "at θ = 77° from z and φ = −30° from x", "field": "along [110]", "electrons_part_pm_per_V": 0.41, "ions_part_pm_per_V": 0.12, "clamped_permittivity_along_the_field": 5.18, "vibrations_that_give_most": [{"frequency_cm-1": 352, "part_pm_per_V": 0.1, "kinetic_energy": "69% on O and 24% on F"}, {"frequency_cm-1": 82, "part_pm_per_V": 0.08, "kinetic_energy": "44% on O, 29% on K and 17% on F"}, {"frequency_cm-1": 143, "part_pm_per_V": -0.05, "kinetic_energy": "44% on K, 42% on F and 13% on O"}]}, "r_pm_per_V": {"r11": 0.5, "r41": -0.13}, "electrons_parts_pm_per_V": {"r11": 0.43, "r41": 0.0}, "ions_parts_pm_per_V": {"r11": 0.07, "r41": -0.13}, "refractive_indices_for_light_polarised": {"across c": 1.491, "along c": 1.411}}, "measured": ["The measured refractive index is 1.404, for light of 400 nm polarised along c (quoted by Kang et al., arXiv:2012.07260, 2020).", "The measured refractive index is 1.492, for light of 400 nm polarised in the basal plane (quoted by Kang et al., arXiv:2012.07260, 2020).", "An index that is measured with visible or near-infrared light lies above its long-wavelength limit, and the more so the nearer the light is to the gap.", "Measured: refractive index 1.479 (single crystal, at 589.3 nm, in the basal plane).", "Measured: refractive index 1.401 (single crystal, at 589.3 nm, along c).", "Measured: refractive index 1.492 (at 400 nm, in the basal plane).", "Measured: refractive index 1.406 (single crystal, at 589.3 nm, along c, oil immersion).", "Measured: refractive index 1.487 (at 400 nm, in the basal plane).", "Measured: refractive index 1.4044 (at 400 nm, along c)."], "structure": {"cell": {"a": 4.425, "c": 18.535}, "sites": [["K", "3a", 0, 0, 0], ["Be", "6c", 0, 0, 0.1976], ["B", "3b", 0, 0, 0.5], ["O", "9e", 0.6906, 0, 0.5], ["F", "6c", 0, 0, 0.2797]], "relaxed_in": "r²SCAN", "starting_structure": "a measured one from the Crystallography Open Database"}, "ground_state": {"method": "r²SCAN", "program": "dft", "energy_above_hull_meV_per_atom": 0, "magnetic_order": "none"}, "notes_on_the_results": {"notes": ["The electrons' response keeps r²SCAN's own gap, which is about 6.9 eV on its k-mesh, though a mesh can miss the band edges. The cell is clamped, as above its acoustic resonances, so the part that a piezoelectric strain adds is left out.", "The product n³r is largest for about the same light and field as r.", "The ratio of n³r to the clamped permittivity along the field is largest for about the same light and field as r."]}, "run_times": {"this_property": ["r²SCAN DFPT Raman tensors and χ⁽²⁾ with their ground state (9 atoms, 4×4×4 k-mesh, 5×5×5 k-mesh for the density and further k-points of its own for the field's response): 11 s on 16 vCPUs (AMD EPYC).", "r²SCAN DFPT Γ-point phonons, permittivity and Born charges with their ground state (9 atoms, 108 k-points, further k-points of its own for the field's response): 17 s on 16 vCPUs (AMD EPYC).", "Together these used 7.5 vCPU-minutes."]}}